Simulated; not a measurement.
{"formula": "Sc5Zr", "space_group": "P-62m", "property": "relaxed structure and formation energy", "method": {"name": "r²SCAN", "program": "dft", "known_error": "On alloys and other crystals with few anions or none in our tests, it missed measured formation enthalpies by 0.05 eV per atom and volumes by 1.5% on average. Its competing phases and elements may have used any of our builds. Put on one zero, their energies agreed within 0.13 meV per atom in nine of ten, but about one magnetic run in fifty ended in another state."}, "notes": ["A learned potential took the relaxation's first steps, and DFT finished it. No distortion of lower symmetry was looked for, except any that an order of spins or orbitals brings, so the crystal may be unstable against one.", "The hull is built from a list of measured and predicted phases of these elements, in the same method. Most of those were relaxed by a learned potential and then loosely by DFT, which in a few left the potential's cell as it was.", "In our tests the cohesive energies of 22 transition metals missed by 0.4 eV per atom on average, and a compound carries its elements' errors in proportion.", "The states at the Fermi level are averaged over about 0.1 eV.", "A label such as Sc1 counts that element's sites, in the structure's order.", "The formation energy is relative to hcp Sc (ferromagnetic in r²SCAN, unlike the real metal; the moments lower that metal by about 40 meV per Sc atom) and ω-Zr (lower in r²SCAN than its usual form).", "r²SCAN can give a metal moments that are too large, or that the real one lacks, and can choose the wrong order."], "caution": "Some of these results are doubtful; see the notes after them.", "values": {"formation_energy_eV_per_atom": 0.016, "energy_above_hull_meV_per_atom": 20, "cohesive_energy_eV_per_atom": 4.29, "band_gap_eV": 0.0, "states_at_fermi_level_per_eV_per_atom": 1.02, "unenhanced_sommerfeld_coefficient_mJ_per_K2_per_mol_of_atoms": 2.41, "density_g_per_cm3": 3.57, "volume_Å3_per_atom": 24.49, "magnetic_order": "ferrimagnetic", "kind_of_order_is_decided_in_this_method": false, "net_moment_μB_per_formula_unit": 0.38, "dimensions_of_bonding": 3, "is_polar": false, "nearest_neighbours_Å": {"Sc–Zr": 3.2, "Sc–Sc": 3.22}, "neighbours": {"Sc1": "9 Sc (6 at 3.24 and 3 at 3.30 Å) and 3 Zr at 3.30 Å [anticuboctahedron]", "Sc2": "2 Zr at 3.20 Å and 10 Sc (2 at 3.22, 4 at 3.24 and 4 at 3.33 Å) [anticuboctahedron]", "Zr": "12 Sc (6 at 3.20 and 6 at 3.30 Å) [anticuboctahedron]"}, "lowest_mixture_of_other_formulas": [{"formula": "Sc", "share_of_atoms": 0.812}, {"formula": "ScZr8", "space_group": "P6/mmm", "share_of_atoms": 0.188, "formation_energy_eV_per_atom": -0.02, "structure_is_by_analogy": true}], "energy_above_that_mixture_meV_per_atom": 20}, "structure": {"cell": {"a": 5.707, "c": 5.208}, "sites": [["Sc", "2c", "1/3", "2/3", 0], ["Sc", "3g", 0.3262, 0, 0.5], ["Zr", "1a", 0, 0, 0]], "relaxed_in": "r²SCAN", "before_relaxation": {"source": "a calculated one from the Alexandria database", "space_group": "P-62m", "cell": {"a": 5.711, "c": 5.118}, "sites": [["Sc", "2c", "1/3", "2/3", 0], ["Sc", "3g", 0.3252, 0, 0.5], ["Zr", "1a", 0, 0, 0]]}}, "notes_on_the_results": {"notes": ["Another structure of this formula, one from Alexandria in space group Cm, lies 11 meV per atom below the crystal. That structure has a formation energy of 0.005 eV per atom and 24.6 Å³ per atom, and is listed with 6 atoms in its primitive cell. On its own mesh of k-points, that structure's gap is zero in r²SCAN.", "The magnetic order is undecided, since the lowest states are too close to rank with confidence."]}, "run_times": {"relaxation_and_ground_state": ["The learned potential PET-MAD, first guess at the structure, which DFT may not use (6 atoms): 11 s on 4 vCPUs (AMD EPYC).", "r²SCAN single point, 16 runs: from 10 s (6 atoms, 252 k-points, light settings) to 56 s (6 atoms, 252 k-points, spin-polarised, light settings) on 4 vCPUs (AMD EPYC), summing to 7.9 min.", "r²SCAN single point, 2 runs (spin-polarised): 43 s (24 atoms, 84 k-points, light settings) and 46 s (12 atoms, 405 k-points) on 16 vCPUs (AMD EPYC).", "r²SCAN relaxation, 2 runs (spin-polarised, 5 steps): 18 s (6 atoms, 7×7×7 k-mesh) and 61 s (12 atoms, 196 k-points) on 16 vCPUs (AMD EPYC).", "r²SCAN single point with band energies (12 atoms, 405 k-points, bands at 90 k-points, spin-polarised): 61 s on 16 vCPUs (AMD EPYC).", "Together these used 93 vCPU-minutes."]}}